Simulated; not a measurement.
{"formula": "(BCl3)(BI2Cl)", "space_group": "Pm", "property": "refractive index and optical absorption", "method": {"name": "r²SCAN+rVV10 by independent particles, moved to HSE06's gap, without excitons, local fields, phonons or spin–orbit coupling", "program": "dft", "known_error": "In our tests on three crystals of molecules or rare-gas atoms the refractive index was 6 to 9% too high, partly because their relaxed cells are denser than the measured ones."}, "notes": ["Local fields, which are strong in a molecule or a molecular ion, would lower the index most along its bonds, and can halve the birefringence. If p, d or f levels of I form a band edge, spin–orbit coupling mixes them, which can brighten a weak or forbidden transition, though not one that parity forbids, and can shrink the spread between polarisations.", "The onsets rest on HSE06's gap, which is too narrow in such crystals, and leave out excitons, which lower a real edge and so take back much of that error, or reverse it. In our two tests, that gap lay 0.3 and 0.4 eV above the measured edge of absorption.", "Coordinates of k are in the reciprocal axes of the conventional cell.", "The remaining notes are on the crystal's structure and ground state.", "In a crystal of molecules, the gap in r²SCAN+rVV10 was typically 35 to 45% narrower than by G₀W₀ in our tests."], "caution": "Some of these results are doubtful; see the notes after them.", "structure": {"cell": {"a": 6.439, "b": 6.68, "c": 6.717, "beta": 118.8}, "sites": [["B", "1a", 0, 0, 0], ["B", "1b", 0.3214, 0.5, 0.6887], ["I", "1a", 0.6841, 0, 0.683], ["I", "1a", 0.9671, 0, 0.2992], ["Cl", "1a", 0.2759, 0, 0.0133], ["Cl", "1b", 0.0397, 0.5, 0.665], ["Cl", "1b", 0.3521, 0.5, 0.4445], ["Cl", "1b", 0.571, 0.5, 0.9564]], "relaxed_in": "r²SCAN+rVV10", "starting_structure": "a calculated one from the Open Quantum Materials Database"}, "values": {"refractive_index_at_long_wavelengths": 1.76, "electronic_permittivity": 3.11, "refractive_index_at_589_nm": 1.8, "refractive_index_at_589_nm_by_polarisation": {"along b": 1.61, "at 5° from a": 1.85, "nearly perpendicular to the ab plane": 1.94}, "birefringence_at_long_wavelengths": 0.284, "birefringence_at_589_nm": 0.323, "abbe_number": 26, "onset_of_direct_absorption_at_1_per_μm_eV": 4.44, "onset_above_band_gap_eV": 0.5, "onset_of_direct_absorption_at_10_per_μm_eV": 4.6, "direct_absorption_at_589_nm_per_μm": 0, "efficiency_of_an_ideal_solar_cell_0.5_μm_thick_by_direct_absorption_percent": 0.0}, "ground_state": {"method": "r²SCAN+rVV10", "program": "dft", "energy_above_hull_meV_per_atom": 24, "magnetic_order": "none"}, "notes_on_the_results": {"notes": ["Every transition is moved up by 0.71 eV, which makes the least direct gap 4.25 eV, as in HSE06. The band gap in HSE06 is 3.94 eV, and without phonons nothing is absorbed between the two.", "The transition across r²SCAN+rVV10's least direct gap, at the zone-boundary point k = (0, 0.5, 0.5), is forbidden or nearly so: its Kane energy 2|p|²/m is under 0.01 eV. The first transition at that point whose mean Kane energy is 1 eV or more lies 1.12 eV higher.", "Some polarisation reaches 1 per μm at 4.43 eV, and at 4.61 eV all of them do, a spread of 0.18 eV. The first polarisation lies nearly perpendicular to the ab plane and the last along b, 90° apart.", "Up to 11 eV, the mean ε₂, smoothed by 0.1 eV, has 5 peaks, of which the lowest in energy and the most prominent are 2.4 at 4.9 eV, 2.3 at 5.4 eV, 4.2 at 7.1 eV and 4.2 at 10.9 eV.", "Spin–orbit coupling, which is left out, narrows the least direct gap by 0.17 eV, and may move the onsets by as much."]}, "run_times": {"this_property": ["HSE06 single point with band energies (8 atoms, 3×3×3 k-mesh, bands at 8 k-points): 18 s on 16 vCPUs (Intel Xeon).", "r²SCAN+rVV10 single point with independent-particle optics (8 atoms, 72 k-points, 36-point k-mesh for the optics, 79 bands, k·p interpolation between the k-points): 60 s on 4 vCPUs (Intel Xeon).", "r²SCAN+rVV10 single point with independent-particle optics (8 atoms, 72 k-points, 1 k-point for the optics, 22 empty bands): 50 s on 4 vCPUs (Intel Xeon).", "Together these used 12 vCPU-minutes."]}}